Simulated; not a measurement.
{"formula": "K2NpSnBr8", "space_group": "P2/m", "property": "Mössbauer parameters", "of": {"nucleus": "119Sn"}, "method": {"name": "r²SCAN", "program": "dft", "known_error": "In our tests its isomer shifts missed 27 measured ones by 0.12 mm/s on average, and its splittings were typically a quarter off, and too large for tin(II)."}, "notes": ["The parameters are for atoms at rest. Velocities are for the γ ray of 23.87 keV. They are calculated without the U, on the structure and in the magnetic order that r²SCAN+U gave. The splitting has the sign of eQVzz, for the excited level's tabulated quadrupole moment Q of −132 mb (Stone, IAEA, INDC(NDS)-0833, 2021).", "The hyperfine field rests on the calculated magnetic order, leaves out its orbital and dipolar parts, and isn't given as a value. At Sb in Pd₂MnSb it was 15% too large (Phys. Rev. C 13, OSTI 7362589).", "The isomer shift is against CaSnO₃ or SnO₂, from the density at the nucleus by a straight line that is fitted to the measured shifts of 27 sites. How well it ranks similar crystals hasn't been tested.", "Spin–orbit coupling is left out, which can move the gradients at and beside Np and Sn. In our tests it moved some heavy elements' by next to nothing, and Bi's in Bi₂Se₃ by over half.", "The gradients are those of the magnetic state, whose order, uneven filling of the orbitals or slight distortion can give a site a gradient or an asymmetry that the structure's symmetry forbids.", "The remaining notes are on the crystal's structure and ground state.", "The ground state's moments on neptunium are the spins alone, without the orbital moments that spin–orbit coupling brings. The real moments on neptunium, and their order, may be quite different, or they may vanish.", "r²SCAN+U can choose the wrong magnetic order, or give one to a crystal that really has none."], "caution": "The crystal's structure or ground state is in some doubt; see the notes after the results.", "values": {"sites": {"Sn": {"isomer_shift_mm_per_s": 4.14, "quadrupole_splitting_mm_per_s": 1.37, "Vzz_1e21_V_per_m2": -16.4, "asymmetry": 0.17, "Vzz_axis": "towards a neighbouring Br", "contact_hyperfine_field_T": null}}}, "structure": {"cell": {"a": 6.833, "b": 9.016, "c": 7.565, "beta": 91.71}, "sites": [["K", "2i", 0, 0.2539, 0], ["Np", "1g", 0.5, 0, 0.5], ["Sn", "1h", 0.5, 0.5, 0.5], ["Br", "2m", 0.2809, 0, 0.188], ["Br", "2n", 0.2634, 0.5, 0.184], ["Br", "4o", 0.2687, 0.2284, 0.6306]], "relaxed_in": "r²SCAN+U (U = 1 eV on Np)", "starting_structure": "a calculated one from the Alexandria database"}, "ground_state": {"method": "r²SCAN+U", "program": "dft", "energy_above_hull_meV_per_atom": 94, "magnetic_order": "ferromagnetic", "kind_of_order_is_decided_in_this_method": false}, "notes_on_the_results": {"notes": ["At Sn the calculation gives a contact hyperfine field of −18.6 T, counted as positive along the crystal's net spin moment.", "By Löwdin's projections, Sn's valence shell holds 1.95 s and 1.37 p electrons, of which the p orbital along the axis of Vzz holds 0.54 electrons, and the two across it 0.42 each on average. These counts move charge from anions to cations, so they compare only between sites with like neighbours, and to about 0.03 electron. In our tests an imbalance of under 0.2 electron followed the gradient poorly. In a few test crystals an s electron was worth about +3.6 mm/s of shift, and a p electron −0.4.", "The remaining notes are on the crystal's structure and ground state.", "The magnetic order is undecided, since the lowest states are too close to rank with confidence.", "The electrons with a U may settle in several states, and this is the lowest that a search found in this cell."]}, "run_times": {"this_property": ["r²SCAN single point (12 atoms, 24 k-points, spin-polarised): 63 s on 4 vCPUs (Intel Xeon).", "r²SCAN single point, 2 runs (12 atoms, 90 k-points, spin-polarised): 46 s to 1.9 min each on 16 vCPUs (Intel Xeon).", "r²SCAN single point with electric field gradients (12 atoms, 90 k-points, spin-polarised): 41 s on 16 vCPUs (Intel Xeon).", "Together these used 59 vCPU-minutes."]}}